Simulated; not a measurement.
{"formula": "Ba3ScIrO6", "space_group": "R-3c", "property": "dielectric response", "method": {"name": "r²SCAN perturbation theory, at 0 K", "program": "dft", "known_error": "In our tests against measurements, in r²SCAN, electronic permittivities under 5, in transition metals' compounds, were typically 10% off (4 crystals), and static ones under 20 were 4% off (85, mostly measured at room temperature)."}, "notes": ["The indices and the reflectance, at normal incidence, hold well below the gap and above the vibrations, and the polarisability is by Clausius and Mossotti's relation. A single permittivity is a mean over directions, and the single index and the reflectance follow from the mean electronic permittivity. The principal indices are listed lowest first, and the birefringence is their spread.", "Tensors have x along a and y in the plane of a and b, and a Born tensor is that of the atom at its site's listed position, with a row for each direction of the field.", "The listed frequencies are harmonic, at Γ and transverse, with each degenerate set given once. Stability away from Γ wasn't calculated.", "The values leave out spin–orbit coupling.", "The remaining notes are on the crystal's structure and ground state.", "In our tests on compounds of Rh, Ir, Pd, Pt or Au with oxygen or a halogen, the gap in r²SCAN was typically 30 to 50% narrower than HSE06's, which may itself be too wide.", "With spin–orbit coupling a gap in r²SCAN is usually too narrow, so it needn't be nearer the real one than the gap without."], "structure": {"cell": {"a": 10.187, "c": 11.353}, "sites": [["Ba", "18e", 0.3679, 0, 0.25], ["Sc", "6a", 0, 0, 0.25], ["Ir", "6b", 0, 0, 0], ["O", "36f", 0.0181, 0.1633, 0.3789]], "relaxed_in": "r²SCAN", "starting_structure": "a guess, made by putting other elements into another crystal's structure, and relaxing or resizing it with learned potentials"}, "values": {"static_permittivity": 15.2, "electronic_permittivity": 4.92, "ionic_permittivity": 10.3, "refractive_index": 2.22, "principal_refractive_indices": [2.15, 2.15, 2.351], "birefringence": 0.2, "reflectance_below_the_gap": 0.143, "electronic_polarisability_Å3_per_formula_unit": 23.0, "static_permittivity_tensor": [[13.8, 0, 0], [0, 13.8, 0], [0, 0, 17.9]], "electronic_permittivity_tensor": [[4.62, 0, 0], [0, 4.62, 0], [0, 0, 5.53]], "born_charges_e": [{"site": "Ba", "mean": 2.97, "tensor": [[3.11, 0, 0], [0, 3.31, 0.38], [0, 0.29, 2.48]]}, {"site": "Sc", "mean": 3.5, "tensor": [[2.1, 0, 0], [0, 2.1, 0], [0, 0, 6.3]]}, {"site": "Ir", "mean": 0.82, "tensor": [[0.57, 0, 0], [0, 0.57, 0], [0, 0, 1.34]]}, {"site": "O", "mean": -2.2, "tensor": [[-1.74, 0.46, -0.19], [0.39, -2.36, 0.35], [-0.25, 0.44, -2.51]]}], "infrared_active_frequencies_cm-1": [89, 95, 103, 112, 133, 139, 248, 260, 269, 311, 365, 371, 387, 388, 471, 471, 519], "permittivity_that_each_adds": [0.11, 0.01, 1.3, 0.04, 3.77, 0.65, 0.26, 0.14, 1.06, 0.06, 0.21, 0.01, 1.37, 0.34, 0.09, 0.14, 0.72], "other_optical_frequencies_cm-1": [87, 87, 94, 115, 121, 137, 140, 178, 202, 206, 207, 248, 262, 272, 329, 351, 370, 396, 466, 495, 515, 527, 556, 563, 586], "highest_polar_longitudinal_frequency_cm-1": 596}, "ground_state": {"method": "r²SCAN", "program": "dft", "energy_above_hull_meV_per_atom": 0, "magnetic_order": "none"}, "notes_on_the_results": {"notes": ["Of the 10.3 that the ions add to the mean permittivity, 3.77 comes from the vibration at 133 cm⁻¹ (kinetic energy 47% Ir and 45% Ba), 1.37 from that at 387 cm⁻¹ (79% O and 14% Ir) and 1.30 from that at 103 cm⁻¹ (49% Ba and 36% Ir). The lowest vibration that adds 0.1 or more is at 89 cm⁻¹ (94% Ba), and adds 0.11. The polar vibrations' mean frequency, weighted by what each adds and taken over inverse squares, is 155 cm⁻¹.", "The lowest optical vibration's kinetic energy is 99% Ba, and the highest one's 100% O.", "The structure's symmetry forbids piezoelectricity."]}, "run_times": {"this_property": ["r²SCAN DFPT Γ-point phonons, permittivity and Born charges with their ground state (22 atoms, 54 k-points, further k-points of its own for the field's response): 1.8 min on 16 vCPUs (AMD EPYC)."]}}